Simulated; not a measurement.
{"material": "amorphous Y₄₅Ta₂₄Ti₂₂Sc₉ oxide", "nominal_atomic_percent": {"O": 64.91, "Sc": 3.16, "Ta": 8.42, "Ti": 7.72, "Y": 15.79}, "how_its_cells_were_made": "The learned potential PET-MAD-S 1.6 cooled 6 melts of about 101 atoms (starting temperature 3700 to 4400 K) at 81 to 96 K/ps, with its pressure corrected to DFT's, to 45% of their starting temperature, and then to 300 K in a few ps. VASP, in r²SCAN+rVV10 without spin, then relaxed each glass's atoms and volume at 0 K. Springs kept the hot anions from pairing. So fast a quench leaves more disorder than a real glass has, and the composition may really crystallise or unmix.", "cell": "Number 4 of 6. One cell's values scatter about the glass's.", "atoms_in_the_cell": {"O": 63, "Sc": 3, "Ta": 8, "Ti": 8, "Y": 15}, "structure": {"method": "A learned potential's quench, last relaxed in r²SCAN+rVV10 by our DFT code.", "cubic_cell_side_angstrom": 10.74, "positions_angstrom": {"O": [[0.02, 8.2, 3.38], [9.29, 6.17, 0.36], [0.82, 8.73, 0.93], [10.34, 5.12, 2.74], [5.93, 1.51, 6.1], [8.71, 7.77, 5.35], [3.79, 7.69, 6.56], [5.02, 6.54, 8.54], [8.38, 6.79, 2.96], [0.29, 2.88, 6.2], [0.22, 5.3, 7.74], [7.09, 4.67, 3.76], [1.11, 6.28, 1.14], [1.41, 10.62, 6.3], [9.9, 7.98, 9.34], [3.47, 7.43, 4.06], [1.47, 8.21, 8.17], [0.74, 10.61, 10.27], [9.08, 8.58, 1.33], [6.3, 9.38, 7.17], [6.09, 8.41, 3.18], [3.37, 4.42, 2.72], [4.2, 2.13, 4.04], [2.63, 6.18, 9.78], [7.2, 10.28, 4.86], [9.3, 10.02, 6.94], [7.1, 8.22, 9.8], [2.98, 2.75, 6.2], [0.16, 1.04, 8.18], [9.08, 0.28, 2.28], [4.24, 4.93, 5.1], [6.66, 2.01, 2.6], [8.23, 2.79, 0.19], [10.5, 0.17, 4.5], [1.4, 0.21, 2.54], [6.21, 6.6, 5.35], [3.33, 3.51, 0.24], [7.06, 0.82, 8.43], [1.61, 4.91, 5.17], [0.21, 2.2, 1.28], [2.07, 2.99, 8.61], [9.34, 2.68, 3.66], [3.84, 10.38, 5.22], [9.18, 5.05, 5.5], [4.81, 3.72, 8.63], [5.47, 1.9, 10.47], [9.06, 3.35, 8.44], [8.63, 1.63, 6.11], [8.53, 6.39, 7.93], [1.33, 2.84, 3.57], [0.38, 4.2, 10.33], [7.03, 4.28, 7.01], [3.4, 9.47, 1.97], [5.93, 9.99, 0.72], [1.21, 7.66, 5.6], [7.02, 5.25, 10.08], [2.88, 5.51, 7.24], [2.99, 0.8, 10.55], [5.74, 4.5, 1.52], [3.72, 9.02, 9.25], [4.82, 7.05, 1.18], [8.94, 0.12, 10.26], [3.92, 0.91, 7.97]], "Sc": [[10.6, 4.1, 4.45], [0.53, 6.03, 9.86], [5.24, 5.34, 6.93]], "Ta": [[10.33, 7.0, 2.01], [7.54, 0.04, 6.7], [3.21, 7.37, 8.43], [10.47, 1.34, 2.89], [2.99, 3.55, 4.42], [9.99, 9.37, 10.61], [3.71, 2.33, 9.49], [10.52, 1.01, 6.38]], "Ti": [[7.92, 6.23, 4.68], [8.03, 6.76, 9.72], [1.59, 4.12, 7.23], [2.65, 6.61, 5.46], [4.17, 1.22, 6.02], [8.88, 4.7, 7.32], [5.08, 8.74, 1.72], [2.02, 10.22, 1.0]], "Y": [[4.73, 2.63, 1.85], [10.25, 2.2, 9.94], [5.37, 8.73, 5.28], [5.74, 9.91, 9.23], [2.01, 10.42, 8.43], [4.73, 5.39, 10.45], [8.59, 9.11, 3.56], [7.41, 0.9, 0.93], [1.41, 4.12, 1.48], [7.97, 4.54, 1.5], [1.78, 9.49, 4.34], [6.94, 3.0, 9.0], [7.23, 2.62, 4.58], [5.13, 5.91, 3.22], [10.18, 7.85, 7.02]]}}, "density": {"method": "The volume that VASP's r²SCAN+rVV10 gave after the learned potential's quench.", "known_error": "It was 4% from the measured density (root mean square) in 45 oxide glasses and dense films.", "g_per_cm3": 5.77}, "thermal_conductivity": {"method": "Calculated by the harmonic theory of Allen and Feldman, in r²SCAN+rVV10 without spin, by our plane-wave PAW DFT code. That relaxed the cell's atoms again at its volume, to 0.003 eV/Å, and found its force constants by perturbation theory, at 500 eV and Γ. They were interpolated to 4×4×4 wavevectors, with the long-ranged forces of the Born charges. A mode's diffusivity sums its couplings to the others by the heat flux, and we gave that sum's delta function a Gaussian's standard deviation of 1.1 meV, which is four spacings of the lower half of the modes. The modes have Bose–Einstein statistics, and the structure is frozen at every temperature. Anharmonicity, the long free paths of sound waves, any electrons' heat and a film's interfaces are left out.", "known_error": "It usually reads low, and it failed its check on films. For about 55 bulk oxide glasses at room temperature, it gave a median 0.8 of the measured value, and 0.65 to 1.1 for eight in ten. About a quarter of those were measured as diffusivities, which we multiplied by our own heat capacities. For 19 oxide and nitride films the median was 0.8 too, but that range was 0.5 to 1.6, and it predicted the changes between one laboratory's films no better than assuming none. In–Zn and In–Ga–Zn oxides read 0.45 to 0.75, and no oxide of Hf or Zr could be checked. Other temperatures are nearly unchecked, and the cold values can be much lower still, as Si₃N₄'s was at 100 K.", "at_300_k_w_per_m_k": 0.923, "along_x_y_and_z_at_300_k_w_per_m_k": [0.89, 0.881, 0.997], "by_temperature_w_per_m_k": {"100 K": 0.463, "150 K": 0.643, "200 K": 0.771, "250 K": 0.86, "300 K": 0.923, "400 K": 1.0, "500 K": 1.04, "600 K": 1.07}}, "dielectric_response": {"method": "Perturbation theory in r²SCAN+rVV10 by our DFT code, on a shifted 2×2×2 mesh, with the ions' part from the harmonic modes at Γ. One soft mode can dominate that part in a cell.", "known_error": "These weren't themselves checked against measurements. In 356 oxide cells both constants were a median 2% above those of a method in VASP, whose static constant erred by about 25% against measured oxides. That one was 1.6 to 1.8 times too high for five of nine films with much La or Zr, and only 0.4 to 0.6 of the four highest measured constants, those of Nb₂O₅, SrTa₂O₆, LaLuO₃ and a bismuth borate.", "electronic_dielectric_constant": 4.39, "static_dielectric_constant": 34.5, "mean_born_charges_e": {"O": -2.46, "Sc": 3.89, "Ta": 5.85, "Ti": 4.58, "Y": 4.01}}, "run_times": ["r²SCAN+rVV10 relaxation, perturbation theory with a field and Allen–Feldman sums in our DFT code (97 atoms): 597 s on 16 vCPUs (AMD EPYC)."]}